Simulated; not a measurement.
{"formula": "Fe2CoSi", "space_group": "Immm", "property": "magnetocrystalline anisotropy and orbital moments", "method": {"name": "r²SCAN with spin–orbit coupling, in the projected form, by second variation, summed by tetrahedra", "program": "dft", "known_error": "On 20 ferromagnetic metals in our tests, given their measured structures and orders, it had the measured easy direction for 16 and the anisotropy constant within a factor of two for 10, but another order can reverse its sign. r²SCAN has no unique form for spins that can tilt. On 60 random magnets with small cells, in the DFT code but with smearing, older PAW data and coarser k-meshes, the spin–orbit part in its multicollinear form, which we trust less, differed from the projected form's by a median of 21%, and had the other sign for 6. In the projected form, second variation came within 10% of self-consistent runs for 56 of the 58 of those that had both."}, "notes": ["The anisotropy field is 2K/M, the magnetic hardness is √(K/μ₀M²), and the bound on the energy product is for a coercivity as large as that field.", "The anisotropy is for 0 K, and includes the dipolar energy. We haven't tested the orbital moments against measurements.", "The remaining notes are on the crystal's structure and ground state.", "r²SCAN puts the magnetic metals Cr, Fe and Co too low in energy beside many of their compounds, so one that has been made can seem unstable, most of all where that element is among its competing phases.", "r²SCAN can give a metal moments that are too large, or that the real one lacks, and can choose the wrong order."], "caution": "The crystal's structure or ground state is in some doubt; see the notes after the results.", "values": {"anisotropy_constant_MJ_per_m3": 0.48, "anisotropy_energy_meV_per_magnetic_atom": 0.044, "easy_axis": "c", "hard_axis": "a", "direction_is_clear_of_the_k_point_error": true, "anisotropy_field_T": 0.73, "magnetic_hardness_parameter": 0.47, "bound_on_the_energy_product_kJ_per_m3": 533, "spin_magnetisation_T": 1.65, "orbital_moments_μB": {"spins along c": {"Fe": 0.05, "Co": 0.042}, "spins along b": {"Fe": 0.046, "Co": 0.06}}}, "measured": ["Measured on Fe2CoSi (F-43m): saturation moment per atom 1.22 μB (polycrystal, 5 K, SQUID magnetometry at 5 T).", "Measured on Fe2CoSi (inverse Heusler Xa (Hg2CuTi type), F-43m): saturation moment per atom 1.248 μB."], "structure": {"cell": {"a": 2.896, "b": 3.879, "c": 7.921}, "sites": [["Fe", "4i", 0, 0, 0.2469], ["Co", "2b", 0, 0.5, 0.5], ["Si", "2d", 0.5, 0, 0.5]], "relaxed_in": "r²SCAN", "starting_structure": "a calculated one from the Alexandria database"}, "ground_state": {"method": "r²SCAN", "program": "dft", "energy_above_hull_meV_per_atom": 78, "magnetic_order": "ferromagnetic"}, "notes_on_the_results": {"notes": ["Spin–orbit coupling is added to the collinear state by second variation. In r²SCAN the spin moments within atomic spheres are Fe 2.61, Co 1.46, Si −0.08 μB. The magnetic atoms are taken to be those of Fe and Co.", "The easiest direction is c. Spins along b cost 0.044 meV per magnetic atom more, and along a, the hardest, 0.095. The barrier between the first two is K = 0.48 MJ/m³, to within about 0.03 from the k-points and how they are summed.", "In meV per magnetic atom, the energy along b less that along c is made of +0.064 from spin–orbit coupling in second variation with smearing, +0.006 from removing the smearing and −0.026 from the dipolar fields between the atoms (without a sample's shape). Half the change in each element's spin–orbit energy is Fe +0.078, Co −0.013, Si −0.001. That splits what two elements cause together equally between them, and would add up to the first part if second order were exact.", "Orbital moments are means over a site's atoms, projected on orthogonalised (Löwdin) atomic orbitals, in second variation, and positive where parallel to the atom's spin.", "The dipolar part is summed over the spin density of the run without spin–orbit coupling. It leaves out each atom's field on itself, taking an atom to be all the points that lie nearest to it. With touching spheres as the atoms, it would be −0.025 meV per magnetic atom, in place of −0.026.", "In its projected form, r²SCAN sees the spin density only along the direction that is being tested, so a tilt of the spins away from that direction has no exchange field.", "The finest k-mesh has 8,192 points. The directions' energies are summed on it by tetrahedra, which have no smearing but converge more slowly with the k-mesh. The density, the spin and orbital moments and the elements' shares have a Gaussian smearing of 0.1 eV. The PAW data and the cutoff, of 561 eV, are the defaults of the DFT code.", "The remaining notes are on the crystal's structure and ground state.", "Another structure of this formula, one from the Materials Project in space group F-43m, lies 65 meV per atom below the crystal."]}, "run_times": {"this_property": ["r²SCAN single point (4 atoms, 1,024 k-points, spin-polarised): 36 s on 4 vCPUs (Intel Xeon).", "NumPy and SciPy, dipolar sum over the spin density: 4 s on 4 vCPUs (Intel Xeon).", "r²SCAN single point with force-theorem magnetic anisotropy, continued from the converged state (4 atoms, 1,024 k-points, 8,192-point k-mesh for the non-self-consistent bands, spin-polarised): 5.4 min on 4 vCPUs (Intel Xeon).", "Together these used 24 vCPU-minutes."]}}